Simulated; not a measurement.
{"formula": "Zr4NbTe4", "space_group": "I4/m", "property": "surface energy and work function", "of": {"face": "(1 0 0)", "termination": "Te, with Zr at 1.02 Å beneath it as cut"}, "method": {"name": "r²SCAN on a slab", "program": "dft", "known_error": "In our r²SCAN tests, work functions were 0.2 eV too low on average and up to 0.7 (37 faces of 16 crystals), and five elements' mean surface energies within 21% of measurement; compounds' are untested."}, "notes": ["The surface stress is rough: in our test on one face of a metal, it went from 0.8 to 1.9 N/m with the mesh and the thickness.", "The cut isn't flat, but goes round some atoms.", "The cut breaks 9.6 Zr–Te (2.96 Å) and 9.6 Zr–Zr (3.62 Å) bonds per nm², for the two new faces together.", "The slab is bare and stoichiometric. A learned potential (PET-OMat) chose its cut and starting positions, from which r²SCAN relaxed it. A reconstruction may have been missed, and no other thickness was tried.", "The values leave out spin–orbit coupling."], "values": {"surface_energy_J_per_m2": 0.65, "work_function_eV": 3.49, "tensile_surface_stress_averaged_over_directions_N_per_m": -0.3, "outer_atoms_move_out_from_slab_middle_A": {"Te": 0.04}}, "structure": {"cell": {"a": 10.719, "c": 3.898}, "sites": [["Zr", "8h", 0.3145, 0.377, 0], ["Nb", "2a", 0, 0, 0], ["Te", "8h", 0.0561, 0.2803, 0]], "relaxed_in": "r²SCAN", "starting_structure": "a calculated one, made by putting other elements into a structure from the Materials Project or the Crystallography Open Database and relaxing it with the learned potential PET-OMat", "slab": {"atoms": 27, "thickness_A": 16.1, "surface_cell": {"a": 3.9, "b": 10.72, "gamma": 90.0}}}, "ground_state": {"method": "r²SCAN", "program": "dft", "energy_above_hull_meV_per_atom": 0, "magnetic_order": "none"}, "run_times": {"this_property": ["The learned potential PET-OMat, first guess at the structure, which DFT may not use (9 atoms): 9 s on 4 vCPUs (AMD EPYC).", "The learned potential PET-OMat, screening and relaxations of candidate slabs, 3 runs (at most 112 atoms): from 24 s (1 face) to 2.2 min (14 faces) on 16 vCPUs, summing to 3.0 min.", "r²SCAN relaxation in a fixed cell (18 atoms, 50 k-points, cell with vacuum, 6 steps): 4 s on one H100 GPU.", "r²SCAN relaxation in a fixed cell, 2 runs (27 atoms, cell with vacuum): 58 s (30 k-points, 5 steps) and 90 s (40 k-points, 4 steps) on 16 vCPUs (Intel Xeon).", "r²SCAN single point, 5 runs: from 24 s (9 atoms, 1,120 k-points) to 78 s (9 atoms, 1,092 k-points) on 16 vCPUs, summing to 3.8 min.", "r²SCAN single point (9 atoms, 882 k-points): 2.8 min on 4 vCPUs (Intel Xeon Platinum 8175M).", "Together these used 2.7 vCPU-hours and 4 s of an H100.", "These runs were for 3 cuts of its faces together."]}}